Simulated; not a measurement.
{"material": "amorphous Si₅₀Al₂₁La₁₇Sr₁₂ oxide", "nominal_atomic_percent": {"Al": 7.81, "La": 6.32, "O": 62.83, "Si": 18.59, "Sr": 4.46}, "how_its_cells_were_made": "The learned potential PET-MAD-S 1.6 cooled 6 melts of about 100 atoms (starting temperature 3200 to 4000 K) at 71 to 87 K/ps, with its pressure corrected to DFT's, to 45% of their starting temperature, and then to 300 K in a few ps. VASP, in r²SCAN+rVV10 without spin, then relaxed each glass's atoms and volume at 0 K. Springs kept the hot anions from pairing. So fast a quench leaves more disorder than a real glass has, and the composition may really crystallise or unmix.", "cell": "Number 4 of 6. One cell's values scatter about the glass's.", "atoms_in_the_cell": {"Al": 8, "La": 6, "O": 64, "Si": 19, "Sr": 5}, "structure": {"method": "A learned potential's quench, last relaxed in r²SCAN+rVV10 by our DFT code.", "cubic_cell_side_angstrom": 11.175, "positions_angstrom": {"Al": [[3.42, 0.94, 2.84], [4.08, 8.24, 9.39], [0.92, 7.76, 6.4], [3.38, 3.8, 2.7], [9.1, 2.83, 0.24], [8.13, 0.59, 4.42], [2.27, 6.07, 10.7], [1.68, 1.45, 7.27]], "La": [[2.26, 10.21, 4.87], [7.25, 3.94, 3.22], [0.83, 6.26, 2.53], [4.83, 6.61, 1.74], [7.04, 10.03, 7.63], [1.39, 2.26, 10.75]], "O": [[5.24, 5.57, 10.74], [0.49, 2.28, 8.35], [7.88, 0.19, 2.74], [6.55, 2.72, 7.66], [1.73, 3.8, 1.97], [10.71, 4.75, 7.93], [1.91, 2.97, 6.25], [7.37, 7.44, 5.57], [8.48, 6.16, 7.57], [9.68, 6.5, 9.71], [9.85, 6.98, 1.12], [0.64, 0.28, 11.15], [10.77, 4.53, 3.24], [2.87, 7.07, 9.49], [10.67, 2.6, 1.31], [9.54, 10.05, 7.37], [7.91, 0.67, 8.78], [1.38, 6.47, 5.29], [6.35, 5.12, 6.5], [8.2, 2.3, 4.52], [2.7, 1.11, 8.73], [8.27, 4.04, 1.23], [3.2, 9.77, 9.43], [3.65, 2.03, 1.47], [6.2, 1.56, 1.22], [4.22, 0.48, 10.78], [2.09, 11.0, 2.68], [6.61, 6.29, 3.29], [8.64, 7.99, 3.23], [5.0, 8.13, 7.88], [3.36, 2.42, 3.91], [7.59, 8.93, 9.65], [9.42, 9.57, 1.17], [6.16, 8.83, 3.59], [6.8, 10.86, 5.2], [0.17, 9.11, 5.51], [4.12, 6.76, 5.68], [5.17, 8.4, 10.82], [4.62, 11.04, 3.57], [2.64, 6.82, 1.09], [0.61, 0.22, 6.51], [4.61, 3.26, 5.98], [8.71, 1.07, 0.45], [7.82, 3.09, 9.98], [9.68, 11.06, 4.88], [5.17, 11.12, 8.3], [0.57, 5.81, 11.12], [0.19, 8.44, 10.62], [3.16, 0.89, 6.03], [2.52, 8.51, 6.73], [0.4, 2.07, 3.69], [4.66, 9.41, 5.62], [3.03, 5.34, 3.64], [7.37, 7.81, 0.88], [2.76, 7.93, 3.69], [6.72, 10.35, 0.56], [4.67, 4.44, 8.39], [10.99, 7.3, 7.59], [4.95, 4.33, 2.2], [9.14, 2.74, 7.76], [10.34, 3.33, 10.18], [2.86, 4.43, 10.39], [4.96, 2.93, 10.47], [8.59, 5.1, 5.08]], "Si": [[3.27, 2.45, 5.57], [7.43, 0.46, 1.23], [7.22, 7.61, 3.95], [2.88, 6.61, 4.63], [5.55, 3.88, 7.15], [4.11, 8.14, 6.55], [8.83, 8.19, 1.62], [5.59, 10.1, 4.44], [10.49, 10.42, 6.15], [10.72, 7.03, 10.86], [6.7, 8.93, 10.98], [0.28, 3.21, 2.59], [7.78, 2.24, 8.61], [4.84, 1.77, 0.37], [10.44, 3.27, 8.58], [7.73, 5.9, 6.14], [10.01, 6.21, 8.13], [4.44, 4.39, 9.99], [3.87, 0.06, 9.18]], "Sr": [[7.61, 5.45, 10.57], [10.3, 3.3, 5.42], [2.09, 9.61, 0.41], [10.6, 0.27, 2.25], [9.86, 10.41, 9.92]]}}, "density": {"method": "The volume that VASP's r²SCAN+rVV10 gave after the learned potential's quench.", "known_error": "It was 4% from the measured density (root mean square) in 45 oxide glasses and dense films.", "g_per_cm3": 3.62}, "thermal_conductivity": {"method": "Calculated by the harmonic theory of Allen and Feldman, in r²SCAN+rVV10 without spin, by our plane-wave PAW DFT code. That relaxed the cell's atoms again at its volume, to 0.003 eV/Å, and found its force constants by perturbation theory, at 500 eV and Γ. They were interpolated to 4×4×4 wavevectors, with the long-ranged forces of the Born charges. A mode's diffusivity sums its couplings to the others by the heat flux, and we gave that sum's delta function a Gaussian's standard deviation of 1.3 meV, which is four spacings of the lower half of the modes. The modes have Bose–Einstein statistics, and the structure is frozen at every temperature. Anharmonicity, the long free paths of sound waves, any electrons' heat and a film's interfaces are left out.", "known_error": "It usually reads low, and it failed its check on films. For about 55 bulk oxide glasses at room temperature, it gave a median 0.8 of the measured value, and 0.65 to 1.1 for eight in ten. About a quarter of those were measured as diffusivities, which we multiplied by our own heat capacities. For 19 oxide and nitride films the median was 0.8 too, but that range was 0.5 to 1.6, and it predicted the changes between one laboratory's films no better than assuming none. In–Zn and In–Ga–Zn oxides read 0.45 to 0.75, and no oxide of Hf or Zr could be checked. Other temperatures are nearly unchecked, and the cold values can be much lower still, as Si₃N₄'s was at 100 K.", "at_300_k_w_per_m_k": 0.784, "along_x_y_and_z_at_300_k_w_per_m_k": [0.88, 0.692, 0.78], "by_temperature_w_per_m_k": {"100 K": 0.387, "150 K": 0.541, "200 K": 0.65, "250 K": 0.727, "300 K": 0.784, "400 K": 0.859, "500 K": 0.904, "600 K": 0.933}}, "dielectric_response": {"method": "Perturbation theory in r²SCAN+rVV10 by our DFT code, on a shifted 2×2×2 mesh, with the ions' part from the harmonic modes at Γ. One soft mode can dominate that part in a cell.", "known_error": "These weren't themselves checked against measurements. In 356 oxide cells both constants were a median 2% above those of a method in VASP, whose static constant erred by about 25% against measured oxides. That one was 1.6 to 1.8 times too high for five of nine films with much La or Zr, and only 0.4 to 0.6 of the four highest measured constants, those of Nb₂O₅, SrTa₂O₆, LaLuO₃ and a bismuth borate.", "electronic_dielectric_constant": 2.79, "static_dielectric_constant": 8.41, "mean_born_charges_e": {"Al": 2.73, "La": 3.8, "O": -1.83, "Si": 3.17, "Sr": 2.47}}, "run_times": ["r²SCAN+rVV10 relaxation, perturbation theory with a field and Allen–Feldman sums in our DFT code (102 atoms): 514 s on 16 vCPUs (AMD EPYC)."]}